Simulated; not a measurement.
{"formula": "Hf2ZrIr3", "space_group": "Cmmm", "property": "Bader charges", "method": {"name": "r²SCAN, with Bader's analysis of the density", "program": "our DFT code", "known_error": "In our tests on over 100 crystals, our DFT code's and VASP's mean charges of an element differed by 0.01 e in the median, and by about 0.3 e at most, in perchlorates, where our DFT code's match a calculation with all the electrons."}, "notes": ["Sites are numbered by element in the order of the structure's list, and are given only where an element's atoms differ by 0.05 e or more.", "A Bader charge is not an oxidation state: in a salt it's usually smaller, and in an alloy it also counts how the atoms share the space.", "Our own script averages the atoms' charges, and gives any maximum of the density on a bond between two like atoms of a non-metal or metalloid to those atoms.", "Electrons between the atoms, as in an electride, count as an atom's unless the density has a maximum there.", "The values leave out spin–orbit coupling."], "structure": {"cell": {"a": 4.727, "b": 14.532, "c": 3.067}, "sites": [["Hf", "4i", 0, 0.3362, 0], ["Zr", "2a", 0, 0, 0], ["Ir", "2c", 0.5, 0, 0.5], ["Ir", "4j", 0, 0.1769, 0.5]], "relaxed_in": "r²SCAN", "starting_structure": "a calculated one from the Alexandria database"}, "values": {"mean_charges_e": {"Hf": 1.77, "Zr": 1.65, "Ir": -1.73}, "charges_of_unlike_sites_e": {"Ir1": -1.8, "Ir2": -1.69}, "mean_basin_volumes_Å3": {"Hf": 12.2, "Zr": 13.1, "Ir": 22.6}}, "ground_state": {"method": "r²SCAN", "program": "our DFT code", "energy_above_hull_meV_per_atom": 110, "magnetic_order": "none"}, "run_times": {"this_property": ["Our DFT code, r²SCAN single point with Bader charges (6 atoms, 864 k-points): 41 s on 4 vCPUs (Intel Xeon)."]}}